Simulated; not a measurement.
{"formula": "AgAuS3", "space_group": "P2_1/c", "property": "Bader charges", "method": {"name": "r²SCAN, with Bader's analysis of the density", "program": "our DFT code", "known_error": "In our tests on over 100 crystals, our DFT code's and VASP's mean charges of an element differed by 0.01 e in the median, and by about 0.3 e at most, in perchlorates, where our DFT code's match a calculation with all the electrons."}, "notes": ["Sites are numbered by element in the order of the structure's list, and are given only where an element's atoms differ by 0.05 e or more.", "A Bader charge is not an oxidation state: in a salt it's usually smaller, and in an alloy it also counts how the atoms share the space.", "Our own script averages the atoms' charges, and gives any maximum of the density on a bond between two like atoms of a non-metal or metalloid to those atoms.", "The values leave out spin–orbit coupling.", "The remaining notes are on the crystal's structure and ground state.", "r²SCAN puts Cu's and Ag's filled d levels too high, so such a compound's gap is typically 0.6 to 1.1 eV too narrow, and can close."], "values": {"mean_charges_e": {"Ag": 0.46, "Au": 0.13, "S": -0.2}, "charges_of_unlike_sites_e": {"S1": -0.27, "S2": -0.05, "S3": -0.28}, "mean_basin_volumes_Å3": {"Ag": 20.8, "Au": 26.0, "S": 22.0}}, "structure": {"cell": {"a": 4.562, "b": 11.508, "c": 8.615, "beta": 93.28}, "sites": [["Ag", "4e", 0.2693, 0.1893, 0.4113], ["Au", "4e", 0.3365, 0.5883, 0.8085], ["S", "4e", 0.0098, 0.736, 0.8539], ["S", "4e", 0.2672, 0.6199, 0.4188], ["S", "4e", 0.339, 0.5635, 0.1915]], "relaxed_in": "r²SCAN", "starting_structure": "a calculated one from the Alexandria database"}, "ground_state": {"method": "r²SCAN", "program": "our DFT code", "energy_above_hull_meV_per_atom": 96, "magnetic_order": "none"}, "run_times": {"this_property": ["Our DFT code, r²SCAN single point with Bader charges (20 atoms, 96 k-points): 18 s on 16 vCPUs (AMD EPYC)."]}}